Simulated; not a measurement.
{"formula": "BaTe", "space_group": "Fm-3m", "property": "point defect", "of": {"defect": "Te vacancy"}, "method": {"name": "r²SCAN+rVV10 supercell at one k-point, searched from several starting structures in PBEsol, corrected for its size, and set against HSE06's band edges", "program": "VASP 6.6.1, with our DFT code for the band edges and the permittivity, and pydefect 0.10.1 for the correction", "known_error": "Seven anion vacancies' levels were 0.6 eV from measured ones on average; formation energies were 0.5 eV off for Schottky and Frenkel pairs, nearly all in halides, and a like calculation of neutral oxygen vacancies was 0.8 eV off."}, "notes": ["Charges from +2 to 0 were calculated, in a supercell of 54 atoms whose images lie 14.9 Å apart. There, at one mean-value k-point, away from Γ, VASP relaxed seven defect structures with PBEsol, and then, with r²SCAN+rVV10, the best at each charge that the defect held. A relaxation stops, often at its first step in the second functional, once it is predicted to gain under 4 meV more in the first or 8 meV in the second, and that gain is counted. One that runs out of steps may have up to 50 meV left. The size correction (after Kumagai and Oba) uses a static permittivity of 11.1.", "The remaining notes are on the crystal's structure and ground state.", "The gap in r²SCAN+rVV10 is typically 20 to 30% too narrow, by our tests.", "With spin–orbit coupling a gap in r²SCAN+rVV10 is usually too narrow, so it needn't be nearer the real one than the gap without."], "caution": "Some of these results are doubtful; see the notes after them.", "structure": {"cell": {"a": 7.016}, "sites": [["Ba", "4a", 0, 0, 0], ["Te", "4b", 0.5, 0.5, 0.5]], "relaxed_in": "r²SCAN+rVV10", "starting_structure": "a measured one from the Crystallography Open Database"}, "values": {"host_band_gap_eV": 2.3, "stable_charges": [2, 1, 0], "further_charges_may_be_stable": true, "transition_levels": [{"charges": "+2/+1", "above_valence_band_eV": 1.15, "below_conduction_band_eV": 1.16}, {"charges": "+1/0", "above_valence_band_eV": 2.25, "below_conduction_band_eV": 0.05}], "formation_energy_with_fermi_level_at_valence_band_top_eV": {"+2": -2.9, "+1": -1.75, "0": 0.5}, "formation_energy_with_fermi_level_in_mid_gap_eV": -0.6, "growth_for_these_energies": {"favours_the_defect": "most", "chemical_potentials_from_elements_at_0_K_eV": {"Te": -4.23}, "in_equilibrium_with": ["elemental Ba"]}, "opposite_growth": {"chemical_potentials_from_elements_at_0_K_eV": {"Te": -0.07}, "in_equilibrium_with": ["solid BaTe₂ from the Materials Project"], "adds_to_formation_energy_eV": 4.16}, "unpaired_electrons": {"+2": 0, "+1": 1, "0": 0}, "capture_of_a_carrier": {"charge_before": 2, "captures": "electron", "zero_phonon_line_eV": 1.16, "relaxation_energy_eV": 0.36, "mean_phonon_energy_meV": 11, "huang_rhys_factor": 32.1, "classical_barrier_to_nonradiative_capture_eV": 0.44, "emission_peak_if_radiative_eV": 0.79, "emission_width_at_300_K_eV": 0.32}}, "ground_state": {"method": "r²SCAN+rVV10", "program": "our DFT code", "energy_above_hull_meV_per_atom": 0, "magnetic_order": "none"}, "notes_on_the_results": {"notes": ["Aligned by the mean electrostatic potential, HSE06's valence-band top lies 0.26 eV below r²SCAN+rVV10's, and its conduction-band bottom 0.21 eV above r²SCAN+rVV10's, whose gap is 1.84 eV with the supercell's settings. These values leave out spin–orbit coupling, which narrows the ground state's gap by 0.26 eV. Unless it is said below, a deep level stays put while those edges move, so its depth changes by that edge's shift.", "At a charge of +2, its 6 nearest Ba (at first 3.51 Å away) move about 0.2 Å outwards. At a charge of +1, with one unpaired electron and 69% of the atoms' spin on six Ba, its 6 nearest Ba (at first 3.51 Å away) move about 0.05 Å outwards. At a charge of 0, its 6 nearest Ba (at first 3.51 Å away) move about 0.05 Å inwards.", "At a charge of +2 the defect can capture an electron from the conduction-band bottom, which frees 1.16 eV. The atoms then move, by 4.9 amu^½ Å in mass-weighted distance, and give 0.36 eV to phonons, so the emission peaks at 0.79 eV. Of that relaxation, 0.16 eV is the correction for the cell's size, mostly for the ions' polarisation beyond it. The motion and its forces are only those within the cell. By the forces that set off that motion, the phonons' mean energy is 11 meV, and so the Huang–Rhys factor is 32. That makes the band 0.15 eV wide at half its height in the cold, and 0.32 eV at 300 K. The two states' parabolas cross 0.44 eV up, which is the classical barrier to capture without light. Any error in HSE06's gap passes into these energies. Stiff modes rule the phonons' mean energy, so the Huang–Rhys factor is a lower bound. In our tests in GaN, this method's emission peaks were 0.15 to 0.9 eV too low.", "No run was made at a negative charge, since the search stops where PBEsol shows no level of the defect's own for more electrons, so such a state isn't ruled out.", "With the Fermi level less than 1.75 eV above the valence-band top its energy is below zero, so it would form until it had pushed the Fermi level back."]}, "run_times": {"this_property": ["Our DFT code, r²SCAN single point, 2 runs (2 atoms): 5 s (5×5×5 k-mesh) and 5 s (432 k-points) on 4 vCPUs (AMD EPYC).", "Our DFT code, r²SCAN single point with band energies, 4 runs (2 atoms): from 3 s (5×5×5 k-mesh, bands at 12 k-points) to 5 s (6×6×6 k-mesh, bands at 4 k-points) on 4 vCPUs, summing to 16 s.", "Our DFT code, HSE06 single point with band energies (2 atoms, 5×5×5 k-mesh, bands at 1 k-point): 9 s on 16 vCPUs (AMD EPYC).", "Our DFT code, r²SCAN DFPT Γ-point phonons, permittivity and Born charges with their ground state (2 atoms, 6×6×6 k-mesh, further k-points of its own for the field's response): 11 s on 4 vCPUs (Intel Xeon 6975P-C).", "pydefect, finite-size charge corrections, 8 runs: 2 to 3 s each on 4 vCPUs (AMD EPYC), summing to 20 s.", "Its runs, timed or not, include those on the perfect crystal, and any on an element, but not those behind its hull of competing phases."]}}